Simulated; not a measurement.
{"formula": "BaPdF5", "space_group": "P-1", "property": "band gap under pressure", "method": {"name": "r²SCAN, from cells of slightly less and more volume with the shape and atoms relaxed, at 0 K", "program": "dft", "known_error": "In our tests of r²SCAN on nine mostly stiff crystals without moments, the gap's dE/d ln V was on average 1.0 eV from the measured one and its dE/dP 7 meV per GPa, though a soft crystal's error per GPa can be many times that."}, "notes": ["The remaining notes are on the crystal's structure and ground state.", "In our tests on compounds of Rh, Ir, Pd, Pt or Au with oxygen or a halogen, the gap in r²SCAN was typically 30 to 50% narrower than HSE06's, which may itself be too wide."], "caution": "Some of these results are doubtful; see the notes after them.", "structure": {"cell": {"a": 4.837, "b": 5.243, "c": 9.15, "alpha": 94.94, "beta": 102, "gamma": 111.59}, "sites": [["Ba", "2i", 0.1953, 0.5022, 0.768], ["Pd", "1a", 0, 0, 0], ["Pd", "1f", 0.5, 0, 0.5], ["F", "2i", 0.1046, 0.7894, 0.5312], ["F", "2i", 0.2177, 0.4066, 0.0708], ["F", "2i", 0.2796, 0.0325, 0.8686], ["F", "2i", 0.3103, 0.0671, 0.3072], ["F", "2i", 0.4512, 0.6567, 0.3832]], "relaxed_in": "r²SCAN", "starting_structure": "a guess, made by putting other elements into another crystal's structure, and relaxing or resizing it with learned potentials"}, "values": {"gap_slope_with_pressure_meV_per_GPa": -29.4, "gap_slope_with_log_volume_eV": 1.27, "least_direct_gap_slope_with_log_volume_eV": 0.66, "hydrostatic_bulk_modulus_GPa": 43.3}, "ground_state": {"method": "r²SCAN", "program": "dft", "energy_above_hull_meV_per_atom": 2, "band_gap_eV": 1.24, "magnetic_order": "none"}, "notes_on_the_results": {"notes": ["With 2% less and more volume (steps of 0.02 in ln V), and the shape and atoms relaxed, the pressure changes by +0.92 and −0.81 GPa, which is a bulk modulus of 43.3 GPa. Each 1% of volume changes a by 0.37%, b by 0.21% and c by 0.38%, and the angles too.", "The r²SCAN gap changes by −26 meV when squeezed and by +25 meV when stretched, so dE/d ln V is 1.27 eV and dE/dP is −29.4 meV per GPa.", "The least direct gap changes by −15 meV when squeezed and by +12 meV when stretched, so its dE/d ln V is 0.66 eV and its dE/dP is −15.3 meV per GPa.", "A slope of under 1 eV in the volume is within the method's error, so even its sign is unsure.", "The remaining notes are on the crystal's structure and ground state.", "An estimate puts this formula's other structure higher. It rests on a stored DFT result in the DFT code's r²SCAN+rVV10, shifted by a fit to the scale of the DFT code's r²SCAN. Only the shift depends on a structure that a learned potential relaxed."]}, "run_times": {"this_property": ["r²SCAN relaxation in a fixed cell, 11 runs (14 atoms, 196 k-points): from 17 s (2 steps) to 27 s (5 steps) on 16 vCPUs (AMD EPYC), summing to 4.1 min.", "r²SCAN single point with band energies, 3 runs (14 atoms, bands at 95 k-points): from 10 s (40 k-points) to 15 s (48 k-points) on 16 vCPUs (AMD EPYC), summing to 37 s.", "Together these used 76 vCPU-minutes."]}}